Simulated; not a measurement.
{"formula": "RbAuPaTe3", "space_group": "Cmcm", "property": "electric field gradients and quadrupole couplings", "method": {"name": "r²SCAN+rVV10", "program": "dft", "known_error": "These runs use the DFT code's usual PAW data, as the ground state did."}, "notes": ["The gradients are for atoms at rest. Vzz is the tensor's principal value of largest size. A coupling is the size of eQVzz/h, for the isotope's tabulated quadrupole moment Q (Stone, IAEA, INDC(NDS)-0833, 2021). A site's number counts its element's sites in the structure's order.", "Spin–orbit coupling is left out, which can move the gradients at and beside Au, Pa and Te. In our tests it moved some heavy elements' by next to nothing, and Bi's in Bi₂Se₃ by over half.", "The gradients are those of the magnetic state, whose order, uneven filling of the orbitals or slight distortion can give a site a gradient or an asymmetry that the structure's symmetry forbids. Where it makes a site's atoms differ, the largest is given. An NQR line leaves out the hyperfine field of that order, which would split it.", "The remaining notes are on the crystal's structure and ground state.", "Few compounds of Pa have been made, so a missing competing phase is likelier than usual.", "A partly filled 5f shell has several states in r²SCAN, and a calculation can end in one that is up to 0.1 eV per atom above the lowest, with another gap and another ranking of the magnetic orders.", "With moments on an open 5f shell, the gap in r²SCAN+rVV10 was typically one to two thirds of HSE06's in our tests, both without spin–orbit coupling, which may narrow them.", "With spin–orbit coupling a gap in r²SCAN+rVV10 is usually too narrow, so it needn't be nearer the real one than the gap without.", "r²SCAN+rVV10 can choose the wrong magnetic order, or give one to a crystal that really has none."], "caution": "Some of these results are doubtful; see the notes after them.", "structure": {"cell": {"a": 4.435, "b": 15.92, "c": 11.471}, "sites": [["Rb", "4c", 0, 0.2469, 0.25], ["Au", "4c", 0, 0.5367, 0.25], ["Pa", "4a", 0, 0, 0], ["Te", "4c", 0, 0.9285, 0.25], ["Te", "8f", 0, 0.3676, 0.5501]], "relaxed_in": "r²SCAN+rVV10", "starting_structure": "a guess, made by putting other elements into another crystal's structure, and relaxing or resizing it with learned potentials"}, "values": {"sites": {"Rb": {"Vzz_1e21_V_per_m2": 0.6, "asymmetry": 0.86, "isotope": "87Rb", "quadrupole_coupling_size_MHz": 1.92, "highest_NQR_line_MHz": 1.08}, "Au": {"Vzz_1e21_V_per_m2": -4.96, "asymmetry": 0.05, "Vzz_axis": "along c", "isotope": "197Au", "quadrupole_coupling_size_MHz": 65.6, "highest_NQR_line_MHz": 32.8}, "Pa": {"Vzz_1e21_V_per_m2": null}, "Te1": {"Vzz_1e21_V_per_m2": -18.6, "asymmetry": 0.96}, "Te2": {"Vzz_1e21_V_per_m2": 26.9, "asymmetry": 0.07}}}, "ground_state": {"method": "r²SCAN+rVV10", "program": "dft", "energy_above_hull_meV_per_atom": 0, "magnetic_order": "antiferromagnetic"}, "notes_on_the_results": {"notes": ["In 10²¹ V/m², Vzz comes out as +6.33 (asymmetry 0.79) at Pa. That isn't given as a value, since the f shell may be partly filled, and this calculation can't be relied on for which of its orbitals are filled.", "By Löwdin's projections in the DFT code, Au's d orbitals hold 9.74 electrons, and dxy + dx²−y² − (dxz + dyz)/2 − dz² is +0.05, with z along the axis of Vzz. These counts move charge from anions to cations, so they compare only between sites with like neighbours, and to about 0.03 electron. A positive imbalance makes Vzz more positive, but uneven p orbitals, which aren't counted, often outweigh it.", "The gradient at Au is less sure than the known error says. Those of linear gold(I) were 11 to 38% too small, and those of square-planar gold(III) up to 1.9 mm/s off, most of all where the measured one is near zero.", "Where the asymmetry is near 1, Vzz's sign and axis say little.", "The remaining notes are on the crystal's structure and ground state.", "The ground state's moments on protactinium are the spins alone, without the orbital moments that spin–orbit coupling brings. The real moments on protactinium, and their order, may be quite different, or they may vanish.", "The ground state's band edges weren't searched for again with spin–orbit coupling, so its gap with that may be too wide."]}, "run_times": {"this_property": ["r²SCAN+rVV10 single point with electric field gradients (24 atoms, 60 k-points, spin-polarised): 3.0 min on 16 vCPUs (Intel Xeon).", "r²SCAN+rVV10 single point (24 atoms, 60 k-points, spin-polarised): 8.2 min on 32 vCPUs (Intel Xeon).", "Together these used 5.2 vCPU-hours."]}}